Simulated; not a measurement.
{"formula": "Sc2Pt4GaAl", "space_group": "Amm2", "property": "plasma frequency and Fermi velocity", "method": {"name": "r²SCAN", "program": "The DFT code and BoltzTraP2 26.3.1", "known_error": "In our tests on 28 metals, its plasma frequencies missed the measured ones by 13% in the median and were mostly too high, most of all in the magnets Fe and FeSn, at 1.7 and 2.6 times the measured."}, "notes": ["BoltzTraP2 interpolated the bands from 285 irreducible k-points. The sums over the Fermi surface are at 300 K, without spin–orbit coupling. The plasma frequency is Drude's, unscreened. All electrons are taken to have one mean free path λ, which isn't calculated. Correlations that make electrons heavier are left out."], "structure": {"cell": {"a": 7.186, "b": 3.454, "c": 10.638}, "sites": [["Sc", "2a", 0, 0, 0], ["Sc", "2b", 0.5, 0, 0.0682], ["Pt", "4c", 0.2059, 0, 0.6614], ["Pt", "4c", 0.2987, 0, 0.4038], ["Ga", "2a", 0, 0, 0.276], ["Al", "2b", 0.5, 0, 0.7934]], "relaxed_in": "r²SCAN", "starting_structure": "a calculated one from the Open Quantum Materials Database"}, "values": {"plasma_frequency_eV": 4.29, "rms_fermi_velocity_1e5_m_per_s": 4.85, "resistivity_times_mean_free_path_1e-16_ohm_m2": 14.2, "lowest_plasma_frequency_eV": 3.26, "highest_plasma_frequency_eV": 4.75, "resistivity_times_mean_free_path_along_best_axis_1e-16_ohm_m2": 11.1, "resistivity_times_mean_free_path_along_worst_axis_1e-16_ohm_m2": 25.0}, "ground_state": {"method": "r²SCAN", "program": "dft", "energy_above_hull_meV_per_atom": 37, "magnetic_order": "none"}, "notes_on_the_results": {"notes": ["The plasma frequency is 4.75 eV along a, 4.70 along b and 3.26 along c, with a root mean square of 4.29. On their own k-mesh, these sums have 0.49 states per eV and atom at the Fermi level.", "The resistivity times λ is 11.1 × 10⁻¹⁶ Ω m² along a, 12.4 along b and 25.0 along c, with a harmonic mean of 14.2."]}, "run_times": {"this_property": ["r²SCAN single point with band energies (8 atoms, 400 k-points, bands at 120 k-points): 33 s on 4 vCPUs (AMD EPYC).", "r²SCAN single point with band energies, 2 runs (8 atoms, 400 k-points): 16 s (bands at 285 k-points) and 19 s (bands at 320 k-points) on 16 vCPUs (AMD EPYC).", "BoltzTraP2, band interpolation and Boltzmann transport, 2 runs (8 atoms): 5 s (4 bands, 120 irreducible k-points) and 7 s (5 bands, 285 irreducible k-points) on 4 vCPUs (AMD EPYC).", "Together these used 12 vCPU-minutes."]}}